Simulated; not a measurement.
{"formula": "KIn3Cl6", "space_group": "P2_1/c", "property": "band gap", "method": {"name": "HSE06, without phonons or spin–orbit coupling, but for the values that name the coupling", "program": "dft", "known_error": "In our tests on 31 oxides and halides of Zn, Cd, Ga, In, Ge, Sn or Sb, HSE06's gap was nearly always narrower than the measured one, by 0.55 eV on average."}, "notes": ["HSE06's band edges were sought on its k-mesh, at points where the ground state's bands lie at or near their edges, and where its own levels pointed to a narrower gap. So a place that symmetry doesn't fix is usually taken from those bands, and is only rough.", "Coordinates of k are in the reciprocal axes of the conventional cell."], "structure": {"cell": {"a": 6.806, "b": 8.222, "c": 11.889, "beta": 119.64}, "sites": [["K", "2a", 0, 0, 0], ["In", "2d", 0.5, 0, 0.5], ["In", "4e", 0.1974, 0.0796, 0.7375], ["Cl", "4e", 0.1551, 0.1545, 0.4726], ["Cl", "4e", 0.2779, 0.7399, 0.4279], ["Cl", "4e", 0.3979, 0.0653, 0.2689]], "relaxed_in": "r²SCAN+rVV10", "starting_structure": "a calculated one from the Alexandria database"}, "values": {"band_gap_eV": 3.54, "gap_type": "indirect", "valence_top_at": "near k = (0.33, 0, −0.08)", "conduction_bottom_at": "zone-boundary point k = (0.5, 0.5, −0.5)", "least_direct_gap_eV": 3.64, "least_direct_gap_at": "near k = (0.17, 0, 0.08)", "band_gap_with_spin_orbit_eV": 3.53}, "ground_state": {"method": "r²SCAN+rVV10", "program": "dft", "energy_above_hull_meV_per_atom": 29, "band_gap_eV": 2.96, "magnetic_order": "none"}, "notes_on_the_results": {"notes": ["The gap with spin–orbit coupling is HSE06's, less the 0.01 eV that the coupling takes from the gap in r²SCAN on this structure."]}, "run_times": {"this_property": ["HSE06 single point with band energies (20 atoms, 24 k-points, bands at 7 k-points): 46 s on 32 vCPUs (Intel Xeon).", "r²SCAN single point (20 atoms, 24 k-points): 19 s on 4 vCPUs (Intel Xeon).", "r²SCAN single point (20 atoms, 72 k-points): 8 s on 16 vCPUs (AMD EPYC).", "r²SCAN single point with band energies, 2 runs (20 atoms, 24 k-points): 8 s (bands at 34 k-points) and 11 s (bands at 53 k-points) on 16 vCPUs (AMD EPYC).", "r²SCAN+SOC single point with band energies (20 atoms, 24 k-points, with a search for the band edges over many further k-points): 20 s on 16 vCPUs (AMD EPYC).", "Together these used 38 vCPU-minutes.", "Of these, the runs added for a study of the band edges with spin–orbit coupling (methods run: r²SCAN, r²SCAN+SOC) used 14 vCPU-minutes.", "A calculation may also rest on runs that weren't added for it."]}}